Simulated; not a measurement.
{"formula": "RbCuPdF5", "space_group": "Pnma", "property": "magnetic ground state among collinear orders", "method": {"name": "r²SCAN", "program": "dft", "known_error": "On insulators without a U in our tests, it told rightly whether a magnet has a net moment or is an antiferromagnet in 124 of 135, missed measured ordered moments by 0.4 μB on average, and gave an order to 9 of 22 that really have none. Its competing phases and elements may have used any of our builds. Put on one zero, their energies agreed within 0.13 meV per atom in nine of ten, but about one magnetic run in fifty ended in another state."}, "notes": ["The moments are spins alone, and a site's is that within a sphere whose radius is about 0.4 of its atom's shortest bond.", "A label such as F3 counts that element's sites, in the structure's order."], "caution": "Some of these results are doubtful; see the notes after them.", "values": {"magnetic_order": "antiferromagnetic", "kind_of_order_is_decided_in_this_method": true, "net_moment_μB_per_formula_unit": 0.0, "site_moments_μB": {"Cu": [0.75, -0.75], "F3": [0.05, -0.05]}, "list_of_orders": [{"order": "the ground state's order (spins opposed in all of the Cu–Cu pairs at 3.59 Å, none at 6.21 Å, none at 6.23 Å and 6/7 at 7.19 Å)", "energy_meV_per_magnetic_atom": -14.0}, {"order": "spins opposed in all of the Cu–Cu pairs at 3.59 Å, all at 6.21 Å, half at 6.23 Å and 2/7 at 7.19 Å", "energy_meV_per_magnetic_atom": -13.7}, {"order": "spins opposed in all of the Cu–Cu pairs at 3.59 Å, none at 6.21 Å, half at 6.23 Å and 4/7 at 7.19 Å", "energy_meV_per_magnetic_atom": -13.7}, {"order": "spins opposed in all of the Cu–Cu pairs at 3.59 Å, none at 6.21 Å, all at 6.23 Å and 2/7 at 7.19 Å", "energy_meV_per_magnetic_atom": -13.5}, {"order": "parallel spins", "energy_meV_per_magnetic_atom": 0}]}, "structure": {"cell": {"a": 6.243, "b": 7.164, "c": 10.801}, "sites": [["Rb", "4c", 0.0292, 0.25, 0.3509], ["Cu", "4a", 0, 0, 0], ["Pd", "4c", 0.1958, 0.25, 0.6989], ["F", "4c", 0.0315, 0.25, 0.0615], ["F", "8d", 0.1659, 0.0501, 0.8218], ["F", "8d", 0.2205, 0.056, 0.567]], "relaxed_in": "r²SCAN", "starting_structure": "a calculated one from the Materials Project"}, "ground_state": {"method": "r²SCAN", "program": "dft", "energy_above_hull_meV_per_atom": 11}, "notes_on_the_results": {"notes": ["By their coarse meshes of k-points, the list's energies can be several meV off.", "Spins are opposed in all of the Cu–Cu pairs at 3.58 Å. The spins form alternating (010) layers, 3.6 Å apart.", "This is the lowest state found from 15 collinear starts. The list's distances and energies, per Cu, are from rougher runs with fewer k-points, on the structure relaxed from parallel spins. With the two compared states relaxed and with the full k-points, this state lies 15.6 meV per Cu below parallel spins. The list leaves out further states, from −6.9 up.", "Without a U, the gap in r²SCAN of a compound with moments on an open d shell can be several times too narrow."]}}